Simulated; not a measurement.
{"material": "amorphous ScYO₃ on monolayer WSe₂", "family": "amorphous insulators on monolayer channels", "design": {"channel": "WSe2", "host": "Sc", "guest": "Y", "share": 0.5, "nitrogen": 0}, "what": "one cell of amorphous ScYO₃", "formula": "Sc20Y20O60", "method": "Quenched from the melt with the learned potential PET-MAD, which also gave the vibrations, and relaxed with its cell in r²SCAN (our DFT code). The gap with vibrations is from one snapshot, so its difference from the gap at rest is noisy. A gap is at Γ. It passes over one filled level for every 20 anions, and up to as many empty ones that are spread over fewer than ten atoms. The optical permittivity is from r²SCAN in VASP.", "check_against_measurements": {"summary": "This method failed its check, against 20 barriers for holes by photoemission on MoS₂ and WS₂ of one or more layers. A change of insulator was 1.31 eV off (root mean square), where 0.5 was allowed and predicting no change gives 1.28. The values were 1.0 eV off, and the worst, one each of TiO₂ and ZnO, 2.5 eV. Three changes of channel on silica were 0.95 eV off, against 0.57. Six conduction edges by internal photoemission were from 0.4 eV too low to 1.4 eV too high. These figures are from before hydrogen was tethered to the anions in the melt. The channel's gap, which the barrier for electrons subtracts, is unchecked, as are the density, the permittivity and the bonds.", "properties": {}}, "caveats": ["By our own rule, a cell is partly crystallised if its cations' strongest Bragg peak is over half a perfect crystal's. Glassy ones have 0.15 to 0.4 of it, and some lie between.", "The hybrid's gaps of these glasses can miss those of real films by about 2 eV either way. Silica's is 9.9 eV against a measured 8.9 (Afanas'ev and Stesmans, 2000)."], "quench_ps": 14.1, "partly_crystallised": false, "density_g_cm3": 4.455, "optical_permittivity_zz": 3.994, "gap_ev": {"r2scan": 4.431, "hse06": 5.489, "dielectric_dependent_pbe0": 6.238, "dielectric_dependent_pbe0_with_vibrations": 6.09}, "cations": {"Sc": {"anions_around": 5.65, "median_bond_angstrom": 2.092}, "Y": {"anions_around": 6.45, "median_bond_angstrom": 2.298}}, "largest_force_left_ev_angstrom": 0.032, "structure_from_learned_potential": {"lattice_angstrom": [[11.14, 0.0, 0.0], [0.0, 11.14, 0.0], [0.0, 0.0, 11.14]], "sites_fractional": [["O", 0.0543, 0.4956, 0.6041], ["Y", 0.5409, 0.0572, 0.6393], ["O", 0.5432, 0.0241, 0.3358], ["O", 0.1229, 0.9437, 0.0812], ["Sc", 0.7891, 0.9396, 0.999], ["Y", 0.7077, 0.1047, 0.2481], ["O", 0.4552, 0.58, 0.6453], ["Y", 0.348, 0.5705, 0.2545], ["O", 0.2967, 0.5149, 0.4516], ["O", 0.508, 0.3795, 0.9349], ["Sc", 0.0175, 0.0519, 0.7538], ["O", 0.7657, 0.1852, 0.4188], ["Y", 0.85, 0.5755, 0.5885], ["O", 0.9631, 0.189, 0.86], ["O", 0.2127, 0.9625, 0.5941], ["Sc", 0.2162, 0.8363, 0.2257], ["Sc", 0.806, 0.2468, 0.7775], ["Sc", 0.0323, 0.0388, 0.2239], ["O", 0.6879, 0.5613, 0.7667], ["Sc", 0.8915, 0.419, 0.2807], ["O", 0.8325, 0.3784, 0.6492], ["O", 0.7753, 0.4619, 0.4254], ["Y", 0.5112, 0.1788, 0.9493], ["Sc", 0.2951, 0.7005, 0.9653], ["O", 0.758, 0.3155, 0.9376], ["O", 0.9191, 0.6874, 0.731], ["O", 0.6594, 0.0514, 0.921], ["O", 0.6923, 0.8087, 0.8611], ["O", 0.4844, 0.689, 0.3874], ["Y", 0.5527, 0.4228, 0.7378], ["Y", 0.0982, 0.8277, 0.4988], ["O", 0.8818, 0.7941, 0.0667], ["Sc", 0.3285, 0.3969, 0.941], ["O", 0.9756, 0.6736, 0.4486], ["O", 0.1211, 0.1742, 0.1327], ["O", 0.7973, 0.9395, 0.3506], ["O", 0.1739, 0.2283, 0.6111], ["O", 0.9019, 0.1519, 0.6398], ["O", 0.5533, 0.203, 0.1446], ["Y", 0.8033, 0.6359, 0.9113], ["Sc", 0.0412, 0.8173, 0.9783], ["Sc", 0.7114, 0.3123, 0.5243], ["Sc", 0.295, 0.1726, 0.739], ["O", 0.708, 0.7233, 0.5756], ["O", 0.393, 0.1513, 0.5669], ["O", 0.2143, 0.7231, 0.6282], ["Y", 0.9166, 0.2434, 0.041], ["O", 0.2739, 0.9962, 0.291], ["Sc", 0.2863, 0.8766, 0.7319], ["Y", 0.2254, 0.0985, 0.4568], ["O", 0.1583, 0.7139, 0.0928], ["O", 0.4631, 0.8483, 0.601], ["O", 0.5557, 0.4006, 0.5127], ["O", 0.1853, 0.0372, 0.8252], ["O", 0.0525, 0.872, 0.3006], ["O", 0.6367, 0.2351, 0.6917], ["O", 0.6447, 0.885, 0.1065], ["Y", 0.5956, 0.7012, 0.1626], ["Sc", 0.362, 0.6816, 0.5229], ["O", 0.7868, 0.3041, 0.1915], ["O", 0.7048, 0.7008, 0.3236], ["O", 0.4156, 0.7826, 0.8522], ["Sc", 0.6104, 0.5529, 0.4027], ["O", 0.0389, 0.3772, 0.3816], ["O", 0.4333, 0.0429, 0.8005], ["Y", 0.8175, 0.8536, 0.7025], ["O", 0.2362, 0.7288, 0.3731], ["Sc", 0.053, 0.5592, 0.1042], ["Y", 0.3648, 0.3476, 0.5246], ["O", 0.3059, 0.412, 0.1173], ["Y", 0.8849, 0.763, 0.276], ["O", 0.0286, 0.1042, 0.3989], ["O", 0.0176, 0.3838, 0.1269], ["O", 0.303, 0.2224, 0.9233], ["Y", 0.1058, 0.6122, 0.7617], ["O", 0.9264, 0.9315, 0.862], ["O", 0.251, 0.5479, 0.8885], ["Sc", 0.2202, 0.0797, 0.0045], ["O", 0.3925, 0.0355, 0.06], ["Y", 0.0078, 0.3056, 0.5617], ["O", 0.1738, 0.7869, 0.8547], ["O", 0.5447, 0.504, 0.2445], ["O", 0.9119, 0.5795, 0.2091], ["O", 0.678, 0.579, 0.0441], ["O", 0.1597, 0.5225, 0.2541], ["Y", 0.5192, 0.9107, 0.9573], ["Sc", 0.8662, 0.0449, 0.4889], ["Y", 0.5638, 0.716, 0.7216], ["Sc", 0.4169, 0.104, 0.2398], ["O", 0.9638, 0.9298, 0.6024], ["Sc", 0.1146, 0.5496, 0.4275], ["O", 0.998, 0.6067, 0.9383], ["O", 0.3996, 0.7214, 0.1202], ["O", 0.3063, 0.2473, 0.3383], ["O", 0.8714, 0.0629, 0.1245], ["Y", 0.6364, 0.3943, 0.0944], ["Sc", 0.1748, 0.3337, 0.2227], ["O", 0.7082, 0.9724, 0.5825], ["Y", 0.624, 0.8525, 0.4358], ["O", 0.3704, 0.3417, 0.7273]]}, "structure_after_r2scan": {"lattice_angstrom": [[10.984, 0.056, 0.276], [0.056, 11.655, 0.055], [0.276, 0.055, 10.598]], "sites_fractional": [["O", 0.0383, 0.4994, 0.6245], ["Y", 0.5696, 0.1219, 0.5812], ["O", 0.5331, 0.0245, 0.3648], ["O", 0.1442, 0.9421, 0.0696], ["Sc", 0.7978, 0.9438, 0.011], ["Y", 0.6988, 0.0875, 0.2543], ["O", 0.5162, 0.5681, 0.5819], ["Y", 0.3337, 0.5661, 0.2493], ["O", 0.3015, 0.5147, 0.4555], ["O", 0.5101, 0.3903, 0.9393], ["Sc", 0.0316, 0.0631, 0.7419], ["O", 0.7347, 0.1572, 0.4368], ["Y", 0.8407, 0.5801, 0.6087], ["O", 0.9656, 0.209, 0.8539], ["O", 0.2252, 0.9505, 0.5743], ["Sc", 0.2258, 0.8301, 0.2094], ["Sc", 0.7796, 0.1942, 0.807], ["Sc", 0.0382, 0.0271, 0.2194], ["O", 0.6962, 0.5634, 0.7825], ["Sc", 0.9168, 0.4413, 0.2884], ["O", 0.7943, 0.3736, 0.6548], ["O", 0.7705, 0.5013, 0.4246], ["Y", 0.5276, 0.1985, 0.9523], ["Sc", 0.3007, 0.7092, 0.9493], ["O", 0.7371, 0.2859, 0.971], ["O", 0.9195, 0.7006, 0.7574], ["O", 0.6933, 0.0564, 0.9032], ["O", 0.6875, 0.8047, 0.8793], ["O", 0.4729, 0.6891, 0.3502], ["Y", 0.5911, 0.4082, 0.7201], ["Y", 0.0974, 0.8311, 0.4913], ["O", 0.8852, 0.7945, 0.0572], ["Sc", 0.3372, 0.4061, 0.9023], ["O", 0.9698, 0.6762, 0.4552], ["O", 0.1184, 0.1703, 0.1246], ["O", 0.7961, 0.9343, 0.3552], ["O", 0.1435, 0.1922, 0.6384], ["O", 0.8834, 0.1444, 0.6491], ["O", 0.5541, 0.202, 0.1622], ["Y", 0.8124, 0.6328, 0.942], ["Sc", 0.052, 0.8388, 0.9647], ["Sc", 0.7627, 0.3246, 0.4651], ["Sc", 0.3069, 0.1832, 0.7297], ["O", 0.7166, 0.7381, 0.5937], ["O", 0.3795, 0.1709, 0.5487], ["O", 0.1926, 0.6908, 0.5917], ["Y", 0.9167, 0.2445, 0.0524], ["O", 0.2667, 0.9911, 0.2848], ["Sc", 0.3181, 0.9035, 0.7217], ["Y", 0.2121, 0.1046, 0.4566], ["O", 0.1474, 0.7087, 0.0746], ["O", 0.4506, 0.8094, 0.5966], ["O", 0.5832, 0.3267, 0.5246], ["O", 0.1996, 0.0425, 0.8221], ["O", 0.0516, 0.8624, 0.2886], ["O", 0.6077, 0.2221, 0.7537], ["O", 0.636, 0.9175, 0.1149], ["Y", 0.5801, 0.7371, 0.1609], ["Sc", 0.3649, 0.6774, 0.5104], ["O", 0.7852, 0.3281, 0.2358], ["O", 0.6948, 0.7172, 0.3218], ["O", 0.4278, 0.8003, 0.8519], ["Sc", 0.6038, 0.5693, 0.4027], ["O", 0.9531, 0.3387, 0.44], ["O", 0.4403, 0.0381, 0.7627], ["Y", 0.8172, 0.861, 0.7182], ["O", 0.2293, 0.7135, 0.3532], ["Sc", 0.0736, 0.5446, 0.0882], ["Y", 0.399, 0.3537, 0.4798], ["O", 0.2657, 0.4453, 0.0893], ["Y", 0.8877, 0.7517, 0.2774], ["O", 0.0245, 0.0842, 0.3931], ["O", 0.0175, 0.3772, 0.1319], ["O", 0.317, 0.2321, 0.9227], ["Y", 0.105, 0.6181, 0.766], ["O", 0.9373, 0.9495, 0.8678], ["O", 0.2823, 0.5675, 0.8558], ["Sc", 0.2347, 0.0859, 0.9986], ["O", 0.408, 0.0468, 0.0501], ["Y", 0.9904, 0.3157, 0.6374], ["O", 0.1824, 0.7937, 0.8333], ["O", 0.507, 0.4606, 0.2924], ["O", 0.9188, 0.5868, 0.1831], ["O", 0.6597, 0.5831, 0.0785], ["O", 0.1279, 0.4868, 0.2921], ["Y", 0.5354, 0.9369, 0.9239], ["Sc", 0.8637, 0.0416, 0.4932], ["Y", 0.5671, 0.6998, 0.7296], ["Sc", 0.4152, 0.0952, 0.2411], ["O", 0.9684, 0.936, 0.6063], ["Sc", 0.1213, 0.5688, 0.4611], ["O", 0.9941, 0.5432, 0.9269], ["O", 0.382, 0.7297, 0.1192], ["O", 0.3023, 0.2403, 0.3153], ["O", 0.8743, 0.0645, 0.1275], ["Y", 0.6301, 0.3961, 0.125], ["Sc", 0.1798, 0.3254, 0.2], ["O", 0.6961, 0.9728, 0.6011], ["Y", 0.623, 0.8574, 0.455], ["O", 0.3719, 0.3553, 0.7105]]}, "run_times": ["r²SCAN and HSE06 on the channel in our DFT code, 2 runs (3 to 12 atoms): 24 to 45 s each on 16 vCPUs (AMD EPYC, Intel Xeon).", "melt, quench and vibrations of the glass with PET-MAD, 6 runs (100 atoms): 1,968 to 2,043 s each on 4 vCPUs (AMD EPYC).", "r²SCAN relaxation of the glass in our DFT code, 6 runs (100 atoms): 74 to 296 s each on 16 vCPUs (AMD EPYC).", "levels of the glass in our DFT code, once with HSE06 and twice with dielectric-dependent PBE0, 6 runs (100 atoms): 212 to 437 s each on 16 vCPUs (AMD EPYC, Intel Xeon).", "melt and quench of the film with PET-MAD, 16 runs (132 atoms): 1,889 to 3,688 s each on 4 vCPUs (AMD EPYC).", "relaxation of the sheet on the film with PET-MAD and D3, 16 runs (168 atoms): 453 to 972 s each on 4 vCPUs (AMD EPYC).", "r²SCAN+rVV10 relaxation of the stack in our DFT code, 16 runs (168 atoms): 81 to 257 s each on 16 vCPUs (AMD EPYC, Intel Xeon)."]}